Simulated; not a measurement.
{"formula": "Pd2MnAl", "space_group": "P4/mmm", "property": "plasma frequency and Fermi velocity", "method": {"name": "r²SCAN", "program": "The DFT code and BoltzTraP2 26.3.1", "known_error": "In our tests on 28 metals, its plasma frequencies missed the measured ones by 13% in the median and were mostly too high, most of all in the magnets Fe and FeSn, at 1.7 and 2.6 times the measured."}, "notes": ["BoltzTraP2 interpolated the bands from 161 irreducible k-points. The sums over the Fermi surface are at 300 K, without spin–orbit coupling. The plasma frequency is Drude's, unscreened. All electrons are taken to have one mean free path λ, which isn't calculated. Correlations that make electrons heavier are left out.", "These are the figures of the magnetic order that is given, and can change much with that order.", "The remaining notes are on the crystal's structure and ground state.", "r²SCAN can give a metal moments that are too large, or that the real one lacks, and can choose the wrong order."], "values": {"plasma_frequency_eV": 3.89, "rms_fermi_velocity_1e5_m_per_s": 5.99, "resistivity_times_mean_free_path_1e-16_ohm_m2": 20.7, "lowest_plasma_frequency_eV": 2.93, "highest_plasma_frequency_eV": 4.29, "resistivity_times_mean_free_path_along_best_axis_1e-16_ohm_m2": 17.2, "resistivity_times_mean_free_path_along_worst_axis_1e-16_ohm_m2": 34.8}, "structure": {"cell": {"a": 2.89, "c": 6.944}, "sites": [["Pd", "2g", 0, 0, 0.2679], ["Mn", "1c", 0.5, 0.5, 0], ["Al", "1d", 0.5, 0.5, 0.5]], "relaxed_in": "r²SCAN", "starting_structure": "a calculated one from the Alexandria database"}, "ground_state": {"method": "r²SCAN", "program": "dft", "energy_above_hull_meV_per_atom": 5, "magnetic_order": "antiferromagnetic"}, "notes_on_the_results": {"notes": ["The plasma frequency is 4.29 eV in the ab plane and 2.93 along c, with a root mean square of 3.89. On their own k-mesh, these sums have 0.23 states per eV and atom at the Fermi level.", "The resistivity times λ is 17.2 × 10⁻¹⁶ Ω m² in the ab plane and 34.8 along c, with a harmonic mean of 20.7."]}, "run_times": {"this_property": ["r²SCAN single point with band energies, 3 runs (8 atoms, 800 k-points, spin-polarised): from 15 s (bands at 161 k-points) to 29 s (bands at 320 k-points) on 16 vCPUs (Intel Xeon), summing to 60 s.", "BoltzTraP2, band interpolation and Boltzmann transport, 2 runs (8 atoms, 10 bands): 16 s (161 irreducible k-points) and 18 s (87 irreducible k-points) on 4 vCPUs (AMD EPYC).", "Together these used 18 vCPU-minutes."]}}